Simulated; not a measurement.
{"formula": "BaRuGa3", "space_group": "Cm", "property": "orbital make-up of the electronic states", "method": {"name": "r²SCAN, with Löwdin's projections of the states", "program": "our DFT code", "known_error": "In our tests on 61 crystals, our DFT code and VASP agreed within 0.05 eV on a centre and 1 point on a share nine times in ten, but another choice of orbitals often changes a share by 10 to 60% of itself, and typically moves a centre by 0.1 eV, or by 0.3 for an early metal's d and 0.7 for a metal's p."}, "notes": ["Our DFT code projects the states on free atoms' orbitals, made orthogonal by Löwdin's method, and our own script averages over energy, so counts and shares are approximate.", "A shell's centre is the mean energy of the middle 80% of its filled states, over all its element's atoms, and its marks are the means around their 10% and 90% points. Its count includes its share of the bonds, so a formally empty shell has one too.", "Energies are from the Fermi level, and states are counted down to −12 eV, or −17 for Ba 5p, Ga 4s and Ga 4p. A shell may have gaps between its marks, so its centre is a mean and needn't be a level. Weight in a distant band can pull a mark far out, and the centre too.", "Densities of states are of both spins, and are converged to about 5%, except beside narrow peaks and in dips. Those at the Fermi level are averaged over about 0.1 eV, so beside a steep edge they take in its tail.", "The rest of the states lies in shells that aren't named, such as most elements' outer s, or in no orbital, as between the atoms. Most metals' empty p shells aren't projected on, so their neighbours' counts and shares take in part of that weight.", "The empty d shell of Ba is projected on for the shares, and not for the counts.", "The d shell of Ba is wide enough to take in part of the neighbours' states, so its weight at the Fermi level can be too high.", "These states are calculated without spin–orbit coupling, which would split Ba 5p."], "values": {"filled_shells": {"Ba 5p": {"electrons_per_atom": 5.9, "centre_eV": -13.86, "lower_mark_eV": -14.2, "upper_mark_eV": -12.9}, "Ru 4d": {"electrons_per_atom": 7.5, "centre_eV": -2.41, "lower_mark_eV": -4.5, "upper_mark_eV": -0.9}, "Ga 4s": {"electrons_per_atom": 1.3, "centre_eV": -6.27, "lower_mark_eV": -8.5, "upper_mark_eV": -3.3}, "Ga 4p": {"electrons_per_atom": 2.2, "centre_eV": -2.74, "lower_mark_eV": -7.8, "upper_mark_eV": -0.6}}, "states_at_the_fermi_level_per_eV_per_atom": 0.13, "mean_states_per_eV_per_atom_in_ranges_from_the_fermi_level": {"−1.5 to 0 eV": 0.51, "−0.3 to 0 eV": 0.14, "0 to 0.3 eV": 0.2, "0 to 1.5 eV": 0.46}, "shares_at_the_fermi_level_percent": {"Ga 4p": 38, "Ru 4d": 30, "Ba 5d": 23, "Ga 4s": 5, "the rest": 4}, "states_at_the_fermi_level_per_eV_per_atom_of_its_element": {"Ba 5d": 0.15, "Ru 4d": 0.19, "Ga 4s": 0.01, "Ga 4p": 0.082}}, "structure": {"cell": {"a": 11.621, "b": 6.473, "c": 6.998, "beta": 121.57}, "sites": [["Ba", "2a", 0, 0, 0], ["Ba", "2a", 0.2579, 0, 0.6304], ["Ru", "2a", 0.4431, 0, 0.2875], ["Ru", "2a", 0.6164, 0, 0.8028], ["Ga", "2a", 0.5659, 0, 0.0979], ["Ga", "2a", 0.7003, 0, 0.5368], ["Ga", "4b", 0.2753, 0.259, 0.0807], ["Ga", "4b", 0.4713, 0.298, 0.5388]], "relaxed_in": "r²SCAN", "starting_structure": "a calculated one from the Alexandria database"}, "ground_state": {"method": "r²SCAN", "program": "our DFT code", "energy_above_hull_meV_per_atom": 67, "magnetic_order": "none"}, "notes_on_the_results": {"notes": ["Within 1.5 eV of the Fermi level the density of states, per eV and atom and averaged over about 0.1 eV, is highest (0.72) at −0.55 eV. It stays above half of that from −1.48 to −0.33 eV. Within 1.5 eV of the Fermi level it is lowest (0.11) at −0.10 eV.", "The remaining notes are on the crystal's structure and ground state.", "The crystal lies 67 meV per atom above another structure of this formula, one from Alexandria in space group Pm-3m."]}, "run_times": {"this_property": ["Our DFT code, r²SCAN single point with density of states, 2 runs (10 atoms, 294 k-points, 1,859-point k-mesh for the density of states): 2.2 to 3.2 min each on 16 vCPUs (Intel Xeon).", "Of these, the runs added for the analysis of the shells (methods run: r²SCAN) used 35 vCPU-minutes.", "Of these, the runs added for the analysis of the Fermi level (methods run: r²SCAN) used 52 vCPU-minutes.", "A calculation may also rest on runs that weren't added for it."]}}